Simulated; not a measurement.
{"formula": "Pt3In2", "space_group": "P6_3/mmc", "property": "core-level shift in X-ray photoemission", "of": {"line": "Pt 4f", "reference": "platinum, in space group 225"}, "method": {"name": "r²SCAN without spin–orbit coupling, with a core electron lifted to the Fermi level on one atom in a supercell of 60 atoms, and the valence electrons relaxed (ΔSCF). Our own script subtracts the reference crystal's result", "program": "VASP 6.6.1", "known_error": "In our tests on 43 lines of metals it missed the measured shifts by 0.3 eV on average, and Pd's and Pt's in intermetallics were about 0.6 too high."}, "notes": ["A positive shift is a higher binding energy than the reference's. The initial-state part is from the level's depth in the ground state, and the screening part is positive where the hole is screened less well than in the reference. Satellites, vibrations and surfaces are left out.", "The level's depth is from the crystal's own cell, and the screening part from two runs of the supercell with the same settings, with the hole and without. There the hole's atom is a species of its own, and the others may have softer PAW files.", "The reference was calculated at its measured structure."], "values": {"binding_energy_from_the_fermi_level_eV": 71.42, "binding_energy_shift_eV": 0.35, "initial_state_part_eV": -0.36, "screening_part_eV": 0.71, "counted_from": "the Fermi level", "reference_counted_from": "the Fermi level"}, "structure": {"cell": {"a": 5.613, "c": 13.825}, "sites": [["Pt", "12k", 0.1657, 0.3314, 0.0905], ["In", "2b", 0, 0, 0.25], ["In", "2c", "1/3", "2/3", 0.25], ["In", "4f", "1/3", "2/3", 0.5824]], "relaxed_in": "r²SCAN", "starting_structure": "a calculated one from the Materials Project"}, "ground_state": {"method": "r²SCAN", "program": "our DFT code", "energy_above_hull_meV_per_atom": 0, "magnetic_order": "none"}, "run_times": {"this_property": ["VASP, r²SCAN ground state with its core levels, 2 runs: 17 s (1 atom, 24×24×24 k-mesh) and 44 min (20 atoms, 324 k-points) on 16 vCPUs (AMD EPYC).", "VASP, r²SCAN ΔSCF core-level binding energy from a ground state and a core-hole run, 2 runs: 4.8 min (27 atoms, 4×4×4 k-mesh) and 26 min (60 atoms, 48 k-points) on 16 vCPUs.", "Together these used 20 vCPU-hours.", "Its runs, timed or not, include those on its reference."]}}